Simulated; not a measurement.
{"formula": "Ti2Ta4W", "space_group": "P-1", "property": "relaxed structure and formation energy", "method": {"name": "r²SCAN", "program": "dft", "known_error": "On alloys and other crystals with few anions or none in our tests, it missed measured formation enthalpies by 0.05 eV per atom and volumes by 1.5% on average. Its competing phases and elements may have used any of our builds. Put on one zero, their energies agreed within 0.13 meV per atom in nine of ten, but about one magnetic run in fifty ended in another state."}, "notes": ["A learned potential took the relaxation's first steps, and DFT finished it. No distortion of lower symmetry was looked for, except any that an order of spins or orbitals brings, so the crystal may be unstable against one.", "The values with spin–orbit coupling rest on a further run, with no atom moved. All the others leave it out.", "The hull is built from a list of measured and predicted phases of these elements, in the same method. Most of those were relaxed by a learned potential and then loosely by DFT, which in a few left the potential's cell as it was.", "In our tests the cohesive energies of 22 transition metals missed by 0.4 eV per atom on average, and a compound carries its elements' errors in proportion.", "The states at the Fermi level are averaged over about 0.1 eV.", "A label such as Ta1 counts that element's sites, in the structure's order.", "The formation energy is relative to ω-Ti (lower in r²SCAN than its usual form), bcc Ta and bcc W.", "Our list of phases has no other structure of this formula, so none was compared."], "structure": {"cell": {"a": 2.839, "b": 7.073, "c": 7.111, "alpha": 118.28, "beta": 97.7, "gamma": 96.83}, "sites": [["Ti", "2i", 0.4929, 0.7257, 0.5836], ["Ta", "2i", 0.1284, 0.5741, 0.8542], ["Ta", "2i", 0.2599, 0.1386, 0.7168], ["W", "1a", 0, 0, 0]], "relaxed_in": "r²SCAN", "before_relaxation": {"source": "a calculated one from the Alexandria database", "space_group": "P-1", "cell": {"a": 2.846, "b": 7.118, "c": 7.13, "alpha": 118.33, "beta": 97.7, "gamma": 97.09}, "sites": [["Ti", "2i", 0.4912, 0.7254, 0.5844], ["Ta", "2i", 0.129, 0.5722, 0.8535], ["Ta", "2i", 0.2652, 0.1385, 0.7165], ["W", "1a", 0, 0, 0]]}}, "values": {"formation_energy_eV_per_atom": 0.018, "energy_above_hull_meV_per_atom": 56, "cohesive_energy_eV_per_atom": 7.0, "band_gap_eV": 0.0, "states_at_fermi_level_per_eV_per_atom": 1.11, "unenhanced_sommerfeld_coefficient_mJ_per_K2_per_mol_of_atoms": 2.62, "density_g_per_cm3": 13.67, "volume_Å3_per_atom": 17.41, "magnetic_order": "none", "formation_energy_with_spin_orbit_eV_per_atom": 0.018, "band_gap_with_spin_orbit_eV": 0.0, "states_at_fermi_level_with_spin_orbit_per_eV_per_atom": 1.13, "dimensions_of_bonding": 3, "is_polar": false, "nearest_neighbours_Å": {"Ti–W": 2.71, "Ta–W": 2.77}, "neighbours": {"Ti": "2 W at 2.71 and 3.29 Å, 8 Ta at 2.81 to 3.36 Å and 3 Ti at 2.84 Å", "Ta1": "2 W at 2.77 and 3.29 Å, 8 Ta at 2.84 to 3.36 Å and 4 Ti at 2.85 to 3.24 Å", "Ta2": "2 W at 2.77 and 3.26 Å, 4 Ti at 2.81 to 3.36 Å and 8 Ta at 2.81 to 3.35 Å", "W": "4 Ti (2 at 2.71 and 2 at 3.29 Å), 8 Ta (4 at 2.77, 2 at 3.26 and 2 at 3.29 Å) and 2 W at 2.84 Å"}, "lowest_mixture_of_other_formulas": [{"formula": "Ta3W", "space_group": "Immm", "share_of_atoms": 0.571, "formation_energy_eV_per_atom": -0.064, "structure_is_from": "Alexandria"}, {"formula": "Ti", "share_of_atoms": 0.286}, {"formula": "Ta", "space_group": "P-42_1m", "share_of_atoms": 0.143, "formation_energy_eV_per_atom": -0.01, "lies_below_the_elements_reference": true, "structure_is_from": "the Materials Project"}], "energy_above_that_mixture_meV_per_atom": 56}, "notes_on_the_results": {"notes": ["No lower state came from starting with parallel or opposed spins. The first, coarse run had moments, which died in the relaxation."]}, "run_times": {"relaxation_and_ground_state": ["The learned potential PET-MAD, first guess at the structure, which DFT may not use (7 atoms): 10 s on 4 vCPUs (Intel Xeon).", "r²SCAN single point, 6 runs (7 atoms): from 16 s to 24 s (both of those: 320 k-points, light settings) on 4 vCPUs, summing to 1.9 min.", "r²SCAN single point, 18 runs: from 9 s (7 atoms, 300 k-points, spin-polarised, light settings) to 28 s (14 atoms, 150 k-points, spin-polarised, light settings) on 16 vCPUs, summing to 4.6 min.", "r²SCAN relaxation, 3 runs (7 atoms): from 26 s (833 k-points, 5 steps) to 50 s (350 k-points, spin-polarised, 7 steps) on 16 vCPUs, summing to 1.8 min.", "r²SCAN single point with band energies (7 atoms, 420 k-points, bands at 1,042 k-points): 20 s on 16 vCPUs (AMD EPYC).", "r²SCAN single point with density of states (7 atoms, 160 k-points, 1,280-point k-mesh for the density of states): 12 s on 16 vCPUs (AMD EPYC).", "r²SCAN+SOC single point with density of states (7 atoms, 160 k-points, 1,280-point k-mesh for the density of states): 41 s on 16 vCPUs (AMD EPYC).", "Together these used 2.2 vCPU-hours."]}}